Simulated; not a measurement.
{"material": "amorphous Zr₀.₆Hf₀.₄O₂ on SiGe", "family": "amorphous insulators on silicon, germanium and other cubic channels", "design": {"channel": "SiGe", "host": "Zr", "guest": "Hf", "share": 0.4, "nitrogen": 0}, "what": "one periodic stack of amorphous Zr₀.₆Hf₀.₄O₂ and SiGe(001), with two interfaces", "formula": "Hf16Zr24Ge44O96Si44", "method": "A stack is periodic, with two abrupt interfaces on SiGe(001), and has no native oxide, interlayer, hydrogen or fixed charge. The insulator has just enough extra anions to take the electrons of the faces' cut bonds. The channel is an unstrained, ordered cell of eight atoms, and not a random alloy. The insulator was melted and quenched between the faces by the learned potential PET-MAD, with every mass set to 25 u, under restraints that keep the channel whole, its back bonds free of anions, the anions apart and the film unpolarised. Then r²SCAN relaxed it for up to about eight steps at one k-point, with the channel's inner planes held, and lined up the two sides by the potentials at their atoms. The insulator's edges are medians over 6 cells of the glass alone, which PET-MAD quenched and r²SCAN relaxed. They are from PBE0 with 1/ε∞ of exact exchange, in one snapshot of PET-MAD's zero-point and 300 K vibrations. The channel's edges are HSE06's at r²SCAN's lattice, with the valence edge raised as spin–orbit coupling raises r²SCAN's. The code is our DFT code, but for the channel's lattice and spin–orbit shift and the glass's ε∞, which are VASP's.", "check_against_measurements": {"summary": "This method failed its check, against internal photoemission from one group on 12 channels and photoemission from seven groups on silicon. Between channels, a change in the insulator's conduction edge over the channel's valence edge was 0.68 eV off (root mean square), where 0.5 was allowed and predicting no change gives 0.70. A change of insulator was 0.69 eV off for electrons, against 0.64, and 0.87 for holes, against 0.92. Without silica, both were about twice as far off as predicting no change. Against internal photoemission, the conduction edges of insulators other than silica lay 0.5 eV too low on silicon, on average, and 0.5 eV too high on germanium. Barriers for holes were 0.7 eV too high on average, and Al₂O₃'s and HfO₂'s on silicon 0.9 to 2.3 eV too high. Nine of the alloy channels weren't compared, SiGe among them. The channel's gap, which the barrier for electrons subtracts, is unchecked, as are the density, the permittivity and the bonds.", "properties": {}}, "caveats": ["The potential feels no long-range field, and it sets where the ions near the interface end up, and so the interface's dipole. Melting eight pairs again in r²SCAN moved their mean barriers by up to 0.7 eV, and the standard errors leave that out.", "A stack has a gap if r²SCAN gives it over 0.3 eV at its one k-point. The others are averaged in, and the mean is unsound if they are the majority.", "By our own rule, a cell is partly crystallised if its cations' strongest Bragg peak is over half a perfect crystal's. Glassy ones have 0.15 to 0.4 of it, and some lie between.", "The hybrid's gaps of these glasses can miss those of real films by about 2 eV either way. Silica's is 9.9 eV against a measured 8.9 (Afanas'ev and Stesmans, 2000)."], "this_stack": {"electron_barrier_ev": 1.726, "hole_barrier_ev": 3.027, "r2scan_gap_at_one_k_point_ev": 1.038}, "mean_of_all_stacks": {"electron_barrier_ev": 1.736, "hole_barrier_ev": 3.017, "percent_with_a_gap": 70.0}, "partly_crystallised": false, "strongest_bragg_peak_of_the_cations": 0.216, "mean_atom_of_the_channel_faces": {"bonds_to_insulator_anions": 2.0, "bonds_to_insulator_cations": 0.0, "bonds_along_the_face": 0.0, "share_with_under_four_bonds": 0.0}, "largest_force_left_ev_angstrom": 0.046, "quench_ps": 14.1, "structure_from_learned_potential": {"lattice_angstrom": [[11.106, 0.0, 0.0], [0.0, 11.106, 0.0], [0.0, 0.0, 30.814]], "sites_fractional": [["Si", 0.0393, 0.0101, 0.4552], ["Ge", 0.2401, 0.2272, 0.4521], ["Si", 0.9868, 0.4753, 0.447], ["Ge", 0.2876, 0.765, 0.4519], ["Si", 0.4959, 0.9782, 0.4497], ["Ge", 0.779, 0.2613, 0.4549], ["Si", 0.539, 0.5129, 0.4592], ["Ge", 0.7373, 0.7351, 0.4504], ["Si", 0.1268, 0.368, 0.4057], ["Ge", 0.3833, 0.1177, 0.4065], ["Si", 0.1348, 0.8742, 0.4076], ["Ge", 0.3963, 0.6142, 0.4094], ["Si", 0.6293, 0.3731, 0.41], ["Ge", 0.8915, 0.115, 0.4095], ["Si", 0.6231, 0.87, 0.4037], ["Ge", 0.8842, 0.6225, 0.4053], ["Si", 0.0032, 0.2465, 0.3611], ["Ge", 0.2499, 0.0012, 0.3604], ["Si", 0.0074, 0.7524, 0.3622], ["Ge", 0.2514, 0.5015, 0.3632], ["Si", 0.5054, 0.2506, 0.3631], ["Ge", 0.7509, 0.0023, 0.3625], ["Si", 0.5026, 0.7456, 0.3602], ["Ge", 0.7471, 0.5004, 0.3615], ["Si", 0.1223, 0.125, 0.3154], ["Ge", 0.3778, 0.375, 0.3154], ["Si", 0.1223, 0.625, 0.3154], ["Ge", 0.3778, 0.875, 0.3154], ["Si", 0.6223, 0.125, 0.3154], ["Ge", 0.8778, 0.375, 0.3154], ["Si", 0.6223, 0.625, 0.3154], ["Ge", 0.8778, 0.875, 0.3154], ["Si", 0.0027, 0.0, 0.2703], ["Ge", 0.2472, 0.25, 0.2703], ["Si", 0.0027, 0.5, 0.2703], ["Ge", 0.2472, 0.75, 0.2703], ["Si", 0.5027, 0.0, 0.2703], ["Ge", 0.7472, 0.25, 0.2703], ["Si", 0.5027, 0.5, 0.2703], ["Ge", 0.7472, 0.75, 0.2703], ["Si", 0.1223, 0.375, 0.2253], ["Ge", 0.3778, 0.125, 0.2253], ["Si", 0.1223, 0.875, 0.2253], ["Ge", 0.3778, 0.625, 0.2253], ["Si", 0.6223, 0.375, 0.2253], ["Ge", 0.8778, 0.125, 0.2253], ["Si", 0.6223, 0.875, 0.2253], ["Ge", 0.8778, 0.625, 0.2253], ["Si", 0.0027, 0.25, 0.1802], ["Ge", 0.2472, 0.0, 0.1802], ["Si", 0.0027, 0.75, 0.1802], ["Ge", 0.2472, 0.5, 0.1802], ["Si", 0.5027, 0.25, 0.1802], ["Ge", 0.7472, 0.0, 0.1802], ["Si", 0.5027, 0.75, 0.1802], ["Ge", 0.7472, 0.5, 0.1802], ["Si", 0.1223, 0.125, 0.1352], ["Ge", 0.3778, 0.375, 0.1352], ["Si", 0.1223, 0.625, 0.1352], ["Ge", 0.3778, 0.875, 0.1352], ["Si", 0.6223, 0.125, 0.1352], ["Ge", 0.8778, 0.375, 0.1352], ["Si", 0.6223, 0.625, 0.1352], ["Ge", 0.8778, 0.875, 0.1352], ["Si", 0.9962, 0.0081, 0.0887], ["Ge", 0.2455, 0.2493, 0.0928], ["Si", 0.0012, 0.501, 0.0893], ["Ge", 0.2433, 0.7524, 0.0877], ["Si", 0.4987, 0.0049, 0.0909], ["Ge", 0.7434, 0.2536, 0.0851], ["Si", 0.503, 0.5017, 0.0883], ["Ge", 0.7497, 0.7485, 0.0922], ["Si", 0.1213, 0.3683, 0.0481], ["Ge", 0.3763, 0.1342, 0.047], ["Si", 0.1138, 0.8835, 0.0436], ["Ge", 0.3837, 0.6338, 0.0438], ["Si", 0.6109, 0.376, 0.0375], ["Ge", 0.8785, 0.1331, 0.0384], ["Si", 0.6226, 0.8767, 0.0513], ["Ge", 0.8747, 0.6264, 0.0447], ["Si", 0.0286, 0.242, 0.9956], ["Ge", 0.232, 0.028, 0.0005], ["Si", 0.9645, 0.7828, 0.0026], ["Ge", 0.2659, 0.4803, 0.0069], ["Si", 0.4619, 0.2657, 0.9939], ["Ge", 0.7437, 0.9857, 0.9998], ["Si", 0.5209, 0.7563, 0.0019], ["Ge", 0.7198, 0.5366, 0.9968], ["O", 0.4494, 0.8532, 0.8822], ["O", 0.0302, 0.083, 0.574], ["O", 0.9871, 0.3241, 0.9562], ["O", 0.6133, 0.6562, 0.9816], ["Zr", 0.8686, 0.796, 0.6572], ["Hf", 0.4, 0.1188, 0.8089], ["Hf", 0.0699, 0.5939, 0.9201], ["Zr", 0.5338, 0.953, 0.6361], ["O", 0.1811, 0.9508, 0.7423], ["O", 0.3027, 0.7332, 0.5987], ["O", 0.6736, 0.1003, 0.7465], ["Zr", 0.5095, 0.5249, 0.8091], ["O", 0.9914, 0.9378, 0.4965], ["O", 0.7113, 0.3491, 0.6829], ["O", 0.2542, 0.7908, 0.7975], ["O", 0.0433, 0.547, 0.4875], ["Zr", 0.1229, 0.7089, 0.6124], ["Zr", 0.2003, 0.0607, 0.8898], ["O", 0.2606, 0.2527, 0.5899], ["O", 0.2802, 0.3118, 0.6814], ["O", 0.0128, 0.7509, 0.953], ["O", 0.0817, 0.5357, 0.6002], ["O", 0.5358, 0.7653, 0.6366], ["O", 0.5001, 0.5609, 0.6735], ["O", 0.0881, 0.2215, 0.7447], ["Zr", 0.0524, 0.0614, 0.7088], ["O", 0.1226, 0.1362, 0.9789], ["O", 0.6931, 0.8799, 0.6904], ["O", 0.0378, 0.3482, 0.6561], ["O", 0.965, 0.866, 0.8493], ["Hf", 0.9327, 0.3093, 0.892], ["O", 0.0185, 0.684, 0.6702], ["O", 0.6506, 0.4407, 0.7761], ["O", 0.6707, 0.005, 0.9486], ["O", 0.3692, 0.1039, 0.875], ["O", 0.5039, 0.7077, 0.822], ["O", 0.5384, 0.221, 0.5627], ["O", 0.3053, 0.2707, 0.5009], ["O", 0.8667, 0.1718, 0.846], ["O", 0.2696, 0.7218, 0.5061], ["O", 0.8968, 0.1451, 0.6949], ["O", 0.3353, 0.158, 0.7478], ["Hf", 0.1085, 0.9059, 0.8044], ["O", 0.18, 0.5529, 0.967], ["O", 0.927, 0.4913, 0.7302], ["O", 0.0245, 0.8694, 0.618], ["O", 0.7823, 0.2473, 0.9221], ["Zr", 0.6289, 0.2766, 0.7431], ["O", 0.9985, 0.3584, 0.8139], ["O", 0.2634, 0.9516, 0.5564], ["O", 0.0713, 0.4416, 0.8869], ["O", 0.7667, 0.795, 0.504], ["O", 0.468, 0.7115, 0.7362], ["Zr", 0.2062, 0.0806, 0.5941], ["O", 0.0744, 0.189, 0.8783], ["O", 0.5692, 0.5039, 0.8687], ["O", 0.1795, 0.0833, 0.6613], ["Hf", 0.0269, 0.1817, 0.8096], ["O", 0.7536, 0.6097, 0.8146], ["O", 0.7962, 0.2719, 0.6073], ["O", 0.995, 0.3541, 0.5516], ["O", 0.7857, 0.5283, 0.9449], ["O", 0.4097, 0.4416, 0.7538], ["Zr", 0.591, 0.8647, 0.8344], ["O", 0.8198, 0.4263, 0.8596], ["O", 0.8447, 0.8575, 0.9826], ["O", 0.9295, 0.9196, 0.699], ["Zr", 0.0549, 0.6292, 0.7328], ["Hf", 0.3517, 0.5734, 0.7133], ["Hf", 0.4304, 0.5802, 0.6106], ["O", 0.5211, 0.2238, 0.6837], ["Hf", 0.607, 0.7064, 0.6903], ["O", 0.2731, 0.5461, 0.6541], ["O", 0.5266, 0.421, 0.6025], ["O", 0.4071, 0.8782, 0.4743], ["Zr", 0.6329, 0.0739, 0.5465], ["O", 0.5114, 0.6722, 0.5587], ["O", 0.1826, 0.5028, 0.7492], ["Zr", 0.3408, 0.8586, 0.7406], ["O", 0.2329, 0.3229, 0.8135], ["O", 0.236, 0.7176, 0.7162], ["O", 0.4722, 0.8585, 0.9697], ["O", 0.5743, 0.0478, 0.4854], ["O", 0.1822, 0.0741, 0.8182], ["O", 0.4891, 0.4456, 0.5012], ["O", 0.8073, 0.0287, 0.5571], ["O", 0.7638, 0.2164, 0.5106], ["Zr", 0.4825, 0.9997, 0.9257], ["Hf", 0.8832, 0.8325, 0.9095], ["O", 0.7988, 0.5628, 0.5552], ["O", 0.9664, 0.0297, 0.7755], ["Zr", 0.7903, 0.9778, 0.7405], ["Hf", 0.9749, 0.5333, 0.5469], ["Zr", 0.8961, 0.2113, 0.5603], ["O", 0.2901, 0.0024, 0.9468], ["O", 0.1941, 0.892, 0.8682], ["Hf", 0.761, 0.0993, 0.8928], ["O", 0.3293, 0.5554, 0.8289], ["Hf", 0.4074, 0.3435, 0.5467], ["Hf", 0.8846, 0.732, 0.8164], ["O", 0.6415, 0.0846, 0.6197], ["O", 0.5323, 0.9223, 0.5662], ["Zr", 0.2456, 0.323, 0.7483], ["O", 0.8172, 0.2935, 0.7573], ["O", 0.9999, 0.5834, 0.8031], ["O", 0.3899, 0.0612, 0.6231], ["O", 0.7259, 0.787, 0.879], ["Zr", 0.7309, 0.5664, 0.8832], ["O", 0.0003, 0.7804, 0.7674], ["O", 0.4547, 0.9504, 0.7933], ["O", 0.3646, 0.3703, 0.981], ["Zr", 0.9413, 0.9028, 0.5583], ["Zr", 0.326, 0.74, 0.8528], ["Zr", 0.6935, 0.7011, 0.5527], ["O", 0.7941, 0.8052, 0.5952], ["Hf", 0.8447, 0.4491, 0.7907], ["Zr", 0.8901, 0.326, 0.6932], ["O", 0.1282, 0.1191, 0.4703], ["Zr", 0.1883, 0.3946, 0.6262], ["O", 0.491, 0.1695, 0.9566], ["O", 0.3142, 0.4764, 0.5759], ["O", 0.1769, 0.6497, 0.8761], ["Zr", 0.1513, 0.4833, 0.8285], ["O", 0.6024, 0.0263, 0.8684], ["O", 0.772, 0.6558, 0.6792], ["O", 0.9158, 0.6571, 0.8829], ["Hf", 0.3759, 0.8169, 0.5458], ["O", 0.018, 0.7197, 0.5576], ["O", 0.6327, 0.6216, 0.4745], ["O", 0.4279, 0.9614, 0.6959], ["O", 0.8827, 0.3842, 0.4646], ["O", 0.8988, 0.0054, 0.9144], ["O", 0.5237, 0.2341, 0.798], ["Hf", 0.3599, 0.1414, 0.6815], ["O", 0.7461, 0.8602, 0.7908], ["Zr", 0.6227, 0.2782, 0.6282]]}, "structure_after_r2scan": {"lattice_angstrom": [[11.106, 0.0, 0.0], [0.0, 11.106, 0.0], [0.0, 0.0, 30.814]], "sites_fractional": [["Si", 0.0316, 0.0078, 0.4531], ["Ge", 0.2315, 0.2255, 0.4501], ["Si", 0.9783, 0.4797, 0.4475], ["Ge", 0.2826, 0.7662, 0.4501], ["Si", 0.4909, 0.9789, 0.447], ["Ge", 0.7738, 0.2631, 0.4508], ["Si", 0.528, 0.5066, 0.4554], ["Ge", 0.7235, 0.7322, 0.4519], ["Si", 0.1212, 0.3711, 0.4067], ["Ge", 0.3776, 0.1196, 0.4055], ["Si", 0.1306, 0.8726, 0.407], ["Ge", 0.3885, 0.6146, 0.4082], ["Si", 0.6233, 0.3697, 0.4079], ["Ge", 0.8855, 0.1143, 0.4084], ["Si", 0.6192, 0.8673, 0.4032], ["Ge", 0.8771, 0.6271, 0.4063], ["Si", 0.0014, 0.2462, 0.361], ["Ge", 0.2474, 0.9988, 0.3596], ["Si", 0.0038, 0.7507, 0.3616], ["Ge", 0.2472, 0.4992, 0.3622], ["Si", 0.5021, 0.2483, 0.3615], ["Ge", 0.748, 0.9992, 0.3616], ["Si", 0.4997, 0.7437, 0.3594], ["Ge", 0.745, 0.4998, 0.3613], ["Si", 0.1223, 0.125, 0.3154], ["Ge", 0.3778, 0.375, 0.3154], ["Si", 0.1223, 0.625, 0.3154], ["Ge", 0.3778, 0.875, 0.3154], ["Si", 0.6223, 0.125, 0.3154], ["Ge", 0.8778, 0.375, 0.3154], ["Si", 0.6223, 0.625, 0.3154], ["Ge", 0.8778, 0.875, 0.3154], ["Si", 0.0027, 0.0, 0.2703], ["Ge", 0.2472, 0.25, 0.2703], ["Si", 0.0027, 0.5, 0.2703], ["Ge", 0.2472, 0.75, 0.2703], ["Si", 0.5027, 0.0, 0.2703], ["Ge", 0.7472, 0.25, 0.2703], ["Si", 0.5027, 0.5, 0.2703], ["Ge", 0.7472, 0.75, 0.2703], ["Si", 0.1223, 0.375, 0.2253], ["Ge", 0.3778, 0.125, 0.2253], ["Si", 0.1223, 0.875, 0.2253], ["Ge", 0.3778, 0.625, 0.2253], ["Si", 0.6223, 0.375, 0.2253], ["Ge", 0.8778, 0.125, 0.2253], ["Si", 0.6223, 0.875, 0.2253], ["Ge", 0.8778, 0.625, 0.2253], ["Si", 0.0027, 0.25, 0.1802], ["Ge", 0.2472, 0.0, 0.1802], ["Si", 0.0027, 0.75, 0.1802], ["Ge", 0.2472, 0.5, 0.1802], ["Si", 0.5027, 0.25, 0.1802], ["Ge", 0.7472, 0.0, 0.1802], ["Si", 0.5027, 0.75, 0.1802], ["Ge", 0.7472, 0.5, 0.1802], ["Si", 0.1223, 0.125, 0.1352], ["Ge", 0.3778, 0.375, 0.1352], ["Si", 0.1223, 0.625, 0.1352], ["Ge", 0.3778, 0.875, 0.1352], ["Si", 0.6223, 0.125, 0.1352], ["Ge", 0.8778, 0.375, 0.1352], ["Si", 0.6223, 0.625, 0.1352], ["Ge", 0.8778, 0.875, 0.1352], ["Si", 0.9958, 0.0087, 0.0885], ["Ge", 0.246, 0.249, 0.0927], ["Si", 0.0018, 0.5005, 0.0893], ["Ge", 0.2444, 0.7515, 0.0879], ["Si", 0.4991, 0.0042, 0.0912], ["Ge", 0.744, 0.254, 0.0852], ["Si", 0.5022, 0.5028, 0.0881], ["Ge", 0.7506, 0.7489, 0.0919], ["Si", 0.1234, 0.3697, 0.0473], ["Ge", 0.3781, 0.1332, 0.0466], ["Si", 0.116, 0.8843, 0.0434], ["Ge", 0.3834, 0.6342, 0.0425], ["Si", 0.6119, 0.377, 0.0373], ["Ge", 0.879, 0.1348, 0.0372], ["Si", 0.6226, 0.8767, 0.0509], ["Ge", 0.8768, 0.6261, 0.0436], ["Si", 0.0315, 0.2435, 0.9952], ["Ge", 0.2329, 0.0295, 0.0006], ["Si", 0.9668, 0.7842, 0.0028], ["Ge", 0.268, 0.4787, 0.0057], ["Si", 0.464, 0.2659, 0.9942], ["Ge", 0.7453, 0.9853, 0.0002], ["Si", 0.5234, 0.7567, 0.0014], ["Ge", 0.7203, 0.5369, 0.9967], ["O", 0.4532, 0.8591, 0.8807], ["O", 0.0266, 0.0912, 0.572], ["O", 0.9912, 0.3256, 0.9554], ["O", 0.6158, 0.6571, 0.9806], ["Zr", 0.8745, 0.8065, 0.6587], ["Hf", 0.3963, 0.1252, 0.8086], ["Hf", 0.0736, 0.5988, 0.9195], ["Zr", 0.5326, 0.9604, 0.6322], ["O", 0.1852, 0.9565, 0.7419], ["O", 0.3046, 0.7387, 0.5983], ["O", 0.6673, 0.1104, 0.7462], ["Zr", 0.5093, 0.5328, 0.8083], ["O", 0.983, 0.9371, 0.495], ["O", 0.7152, 0.3457, 0.6803], ["O", 0.2569, 0.7952, 0.7965], ["O", 0.0247, 0.5537, 0.4892], ["Zr", 0.125, 0.7153, 0.6132], ["Zr", 0.2045, 0.0659, 0.8908], ["O", 0.2504, 0.2533, 0.5888], ["O", 0.274, 0.3135, 0.6792], ["O", 0.0168, 0.7534, 0.9532], ["O", 0.0751, 0.5425, 0.601], ["O", 0.5772, 0.7774, 0.6285], ["O", 0.4959, 0.5834, 0.667], ["O", 0.0867, 0.2319, 0.743], ["Zr", 0.0571, 0.0666, 0.7104], ["O", 0.1255, 0.1381, 0.978], ["O", 0.7001, 0.8893, 0.6919], ["O", 0.0283, 0.3431, 0.6539], ["O", 0.9733, 0.8679, 0.8502], ["Hf", 0.9344, 0.3134, 0.8916], ["O", 0.0203, 0.6913, 0.6708], ["O", 0.6473, 0.4526, 0.7734], ["O", 0.6759, 0.0045, 0.9478], ["O", 0.3725, 0.108, 0.875], ["O", 0.5037, 0.7157, 0.8198], ["O", 0.5316, 0.2216, 0.5596], ["O", 0.296, 0.2622, 0.4999], ["O", 0.8741, 0.1767, 0.8462], ["O", 0.2655, 0.7237, 0.5045], ["O", 0.8907, 0.1437, 0.6998], ["O", 0.3338, 0.1628, 0.746], ["Hf", 0.112, 0.9114, 0.8047], ["O", 0.1861, 0.5511, 0.9643], ["O", 0.9276, 0.4953, 0.7302], ["O", 0.0383, 0.881, 0.6187], ["O", 0.7854, 0.2486, 0.9217], ["Zr", 0.6219, 0.2858, 0.742], ["O", 0.997, 0.3658, 0.813], ["O", 0.2564, 0.9516, 0.5557], ["O", 0.0689, 0.4487, 0.8854], ["O", 0.7377, 0.7952, 0.5057], ["O", 0.4706, 0.7182, 0.7331], ["Zr", 0.2007, 0.0795, 0.5942], ["O", 0.0815, 0.1965, 0.8778], ["O", 0.5711, 0.5128, 0.8671], ["O", 0.1784, 0.0864, 0.6614], ["Hf", 0.0378, 0.1917, 0.8097], ["O", 0.756, 0.6169, 0.814], ["O", 0.7822, 0.2756, 0.5992], ["O", 0.9856, 0.367, 0.5514], ["O", 0.7838, 0.5254, 0.9441], ["O", 0.4105, 0.4468, 0.7484], ["Zr", 0.5938, 0.8726, 0.8329], ["O", 0.8182, 0.4299, 0.8589], ["O", 0.848, 0.8594, 0.9825], ["O", 0.9366, 0.9259, 0.7005], ["Zr", 0.0546, 0.6352, 0.7331], ["Hf", 0.3537, 0.582, 0.7094], ["Hf", 0.4194, 0.5775, 0.6053], ["O", 0.5166, 0.2311, 0.6819], ["Hf", 0.6124, 0.7192, 0.6874], ["O", 0.2678, 0.5477, 0.6519], ["O", 0.5149, 0.4195, 0.6005], ["O", 0.4004, 0.8815, 0.4721], ["Zr", 0.6329, 0.0806, 0.542], ["O", 0.502, 0.6749, 0.5564], ["O", 0.1822, 0.509, 0.7482], ["Zr", 0.3445, 0.8634, 0.7398], ["O", 0.2256, 0.3236, 0.8112], ["O", 0.2376, 0.7235, 0.7147], ["O", 0.4758, 0.8569, 0.9679], ["O", 0.5704, 0.05, 0.4822], ["O", 0.1911, 0.0791, 0.8181], ["O", 0.4752, 0.4413, 0.4978], ["O", 0.8066, 0.0351, 0.5537], ["O", 0.7565, 0.2174, 0.5065], ["Zr", 0.4867, 0.0016, 0.9259], ["Hf", 0.8858, 0.8363, 0.9103], ["O", 0.7889, 0.5872, 0.5614], ["O", 0.9766, 0.0374, 0.7773], ["Zr", 0.7919, 0.9947, 0.7393], ["Hf", 0.9621, 0.5475, 0.5494], ["Zr", 0.8922, 0.2192, 0.5554], ["O", 0.2937, 0.0042, 0.947], ["O", 0.2012, 0.8971, 0.8676], ["Hf", 0.7657, 0.1019, 0.892], ["O", 0.3298, 0.5583, 0.8263], ["Hf", 0.397, 0.3398, 0.544], ["Hf", 0.8834, 0.7433, 0.8162], ["O", 0.6385, 0.09, 0.6172], ["O", 0.5313, 0.926, 0.563], ["Zr", 0.2498, 0.3318, 0.7462], ["O", 0.8092, 0.302, 0.7584], ["O", 0.0003, 0.5912, 0.8025], ["O", 0.3862, 0.0669, 0.6208], ["O", 0.7311, 0.7946, 0.8767], ["Zr", 0.7335, 0.5711, 0.8834], ["O", 0.0022, 0.7877, 0.7675], ["O", 0.4542, 0.9592, 0.7918], ["O", 0.3655, 0.3679, 0.9797], ["Zr", 0.9462, 0.9149, 0.5591], ["Zr", 0.3283, 0.7456, 0.8521], ["Zr", 0.6815, 0.7263, 0.5618], ["O", 0.8067, 0.828, 0.5973], ["Hf", 0.8423, 0.4567, 0.7908], ["Zr", 0.8904, 0.3273, 0.6961], ["O", 0.1194, 0.1179, 0.4679], ["Zr", 0.1781, 0.3958, 0.6243], ["O", 0.4959, 0.1707, 0.9566], ["O", 0.3022, 0.4755, 0.5725], ["O", 0.179, 0.6529, 0.8745], ["Zr", 0.1489, 0.4897, 0.8273], ["O", 0.6064, 0.0315, 0.8672], ["O", 0.7758, 0.6654, 0.6805], ["O", 0.9158, 0.6614, 0.8833], ["Hf", 0.3719, 0.8208, 0.543], ["O", 0.0177, 0.7288, 0.559], ["O", 0.6249, 0.6106, 0.4687], ["O", 0.4287, 0.9612, 0.6924], ["O", 0.8765, 0.3839, 0.4631], ["O", 0.9041, 0.0087, 0.9135], ["O", 0.5142, 0.2476, 0.7965], ["Hf", 0.3574, 0.1452, 0.6801], ["O", 0.7508, 0.8731, 0.7907], ["Zr", 0.6179, 0.2819, 0.6255]]}, "definitions": "The barrier for holes is the channel's valence edge less the insulator's, and that for electrons is the insulator's conduction edge less the channel's. By our own rule, the glass's valence edge passes over one filled level for every 20 anions, which in oxides usually puts it 0.2 to 0.7 eV under the highest, and with nitrogen can put it further. Its conduction edge passes over up to as many empty levels that are spread over fewer than ten atoms.", "run_times": ["r²SCAN and HSE06 on the channel's crystal in our DFT code (8 atoms): 40 s on 16 vCPUs (AMD EPYC).", "melt, quench and vibrations of the glass with PET-MAD, 6 runs (99 atoms): 1,718 to 1,877 s each on 4 vCPUs (AMD EPYC).", "r²SCAN relaxation of the glass in our DFT code, 6 runs (99 atoms): 141 to 843 s each on 16 vCPUs (AMD EPYC, Intel Xeon).", "levels of the glass in our DFT code, once with HSE06 and twice with dielectric-dependent PBE0, 6 runs (99 atoms): 269 to 452 s each on 16 vCPUs (AMD EPYC).", "melt and quench of the insulator on the channel with PET-MAD, 10 runs (224 atoms): 960 to 1,468 s each on 16 vCPUs (AMD EPYC).", "r²SCAN relaxation of the stack in our DFT code, 10 runs (224 atoms): 193 to 533 s each on 16 vCPUs (AMD EPYC, Intel Xeon)."]}